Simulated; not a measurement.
{"material": "amorphous B₈₀H₂₀ at 1.748 g/cm³", "nominal_atomic_percent": {"B": 80.0, "H": 20.0}, "how_its_cells_were_made": "Learned potentials (NEPs) cooled 6 melts of about 115 atoms (starting temperature 2100 to 2300 K) at 4.7 to 20 K/ps, at the stated density. Of several coolings of each, the amorphous one of lowest energy was annealed by the learned potential PET-MAD. The amorphous ones were 6 from NEP89. VASP, in r²SCAN+rVV10 without spin, then relaxed each glass's atoms at 0 K. Springs hindered gas molecules from forming while it was hot. The density is an input. So fast a quench leaves far more dangling bonds than a real film has, and the composition may really crystallise or unmix.", "caution": "Some of these results are doubtful; see the notes after them.", "cell": "Number 3 of 6. One cell's values scatter about the glass's.", "atoms_in_the_cell": {"B": 93, "H": 23}, "structure": {"method": "A learned potential's quench, last relaxed in r²SCAN+rVV10 by our DFT code.", "cubic_cell_side_angstrom": 9.923, "positions_angstrom": {"B": [[7.89, 6.27, 7.69], [8.14, 4.11, 9.65], [1.88, 6.07, 1.94], [3.95, 4.24, 4.93], [3.76, 3.62, 7.98], [1.54, 4.66, 6.37], [3.3, 8.48, 9.88], [7.41, 9.02, 4.63], [6.67, 4.55, 5.6], [0.86, 7.43, 4.38], [9.37, 5.68, 6.75], [8.81, 7.0, 0.91], [2.49, 6.09, 6.57], [3.84, 6.01, 5.53], [3.83, 2.95, 6.18], [7.1, 7.79, 7.53], [7.43, 4.94, 2.34], [6.06, 2.63, 3.52], [4.1, 7.03, 6.93], [0.39, 7.77, 8.72], [6.51, 3.63, 7.16], [7.71, 7.26, 4.65], [1.49, 9.05, 4.56], [9.24, 7.05, 3.83], [2.02, 6.34, 3.67], [4.87, 2.91, 9.13], [9.54, 6.32, 8.36], [5.46, 1.25, 8.5], [9.6, 8.75, 6.72], [4.74, 2.69, 2.31], [5.33, 5.61, 5.56], [4.85, 3.94, 3.54], [2.48, 7.79, 7.22], [6.97, 0.49, 8.3], [0.24, 0.3, 4.21], [2.07, 7.82, 8.98], [4.04, 8.74, 6.87], [6.84, 2.05, 7.86], [2.27, 4.82, 7.86], [6.43, 2.29, 1.81], [4.52, 4.43, 1.92], [4.52, 8.43, 2.51], [2.97, 6.35, 8.18], [9.46, 9.25, 8.47], [0.1, 8.67, 3.31], [3.05, 8.81, 1.66], [5.19, 6.29, 0.51], [0.72, 9.85, 5.86], [7.98, 9.25, 7.45], [7.43, 7.76, 1.8], [8.81, 0.11, 5.41], [3.16, 7.19, 2.56], [9.4, 3.83, 7.0], [8.03, 3.33, 8.07], [8.85, 5.92, 2.41], [5.28, 4.53, 8.14], [8.05, 8.22, 3.27], [5.42, 7.88, 7.78], [9.5, 7.05, 5.67], [2.38, 7.33, 0.84], [4.76, 6.26, 8.42], [0.52, 4.86, 8.05], [7.6, 3.25, 2.75], [4.6, 9.21, 0.91], [6.05, 4.99, 1.19], [7.87, 4.74, 6.8], [9.09, 8.59, 0.11], [2.37, 3.52, 5.29], [2.41, 5.28, 4.96], [5.43, 3.36, 0.8], [8.63, 9.8, 3.59], [0.21, 5.81, 1.27], [7.08, 4.84, 8.39], [6.62, 5.96, 4.53], [4.86, 9.53, 8.17], [5.72, 5.39, 2.92], [7.21, 3.69, 1.06], [9.64, 5.1, 9.67], [6.66, 4.27, 3.85], [8.09, 8.28, 6.05], [8.12, 5.94, 9.34], [2.39, 3.24, 7.05], [7.53, 7.59, 0.13], [5.1, 4.14, 6.38], [4.84, 6.7, 2.29], [0.51, 5.99, 2.96], [1.2, 8.14, 6.02], [3.54, 5.87, 1.33], [3.59, 6.72, 9.7], [5.74, 7.86, 1.22], [4.93, 7.93, 9.52], [9.61, 3.5, 8.8], [7.7, 8.95, 8.98]], "H": [[9.9, 0.43, 8.61], [1.74, 2.39, 7.53], [3.86, 1.9, 2.33], [4.9, 9.0, 3.47], [0.59, 1.34, 3.76], [6.71, 1.19, 1.46], [9.71, 3.02, 6.19], [2.3, 9.67, 1.94], [4.94, 0.4, 0.79], [0.54, 8.61, 2.22], [3.57, 2.83, 9.15], [4.22, 1.85, 5.95], [0.26, 2.54, 9.19], [6.11, 1.82, 4.38], [8.66, 2.83, 3.1], [2.6, 9.3, 4.23], [4.2, 9.24, 5.8], [8.27, 0.7, 2.83], [1.82, 2.82, 4.52], [1.26, 0.75, 6.51], [9.31, 9.45, 0.9], [6.33, 9.47, 4.74], [8.36, 1.1, 5.87]]}}, "density": {"method": "It's an input.", "g_per_cm3": 1.75}, "pressure": {"method": "The static pressure at that density, in r²SCAN+rVV10 by our DFT code.", "known_error": "It was within 1.5 GPa of VASP's in 19 films. It depends on the quench, and isn't a prediction of a deposited film's stress.", "gpa": -0.6}, "thermal_conductivity": {"method": "Calculated by the harmonic theory of Allen and Feldman, in r²SCAN+rVV10 without spin, by our plane-wave PAW DFT code. That relaxed the cell's atoms again at its volume, to 0.003 eV/Å, and found its force constants by perturbation theory, at 500 eV and the k-point (¼, ¼, ¼). They were interpolated to 4×4×4 wavevectors, with the long-ranged forces of the Born charges. A mode's diffusivity sums its couplings to the others by the heat flux, and we gave that sum's delta function a Gaussian's standard deviation of 2 meV, which is four spacings of the lower half of the modes. The modes have Bose–Einstein statistics, and the structure is frozen at every temperature. Anharmonicity, the long free paths of sound waves, any electrons' heat and a film's interfaces are left out.", "known_error": "It failed its check, and can read far too low. For 17 films of silicon nitride, silicon and carbon at room temperature, it gave a median 0.7 of the measured value, and 0.4 to 1.0 for eight in ten. It told them apart no better than one constant does. Hydrogenated silicon came out at a third of the measured value, and a bulk diamond-like carbon at under a tenth. Three carbon films read 0.8 to 1.5 at room temperature, and 0.4 to 0.9 at 100 K.", "cautions": ["Some of these results are doubtful; see the notes after them."], "at_300_k_w_per_m_k": 0.787, "along_x_y_and_z_at_300_k_w_per_m_k": [0.881, 0.493, 0.988], "by_temperature_w_per_m_k": {"100 K": 0.291, "150 K": 0.444, "200 K": 0.58, "250 K": 0.695, "300 K": 0.787, "400 K": 0.917, "500 K": 0.998, "600 K": 1.05}, "notes_on_the_results": {"cautions": ["In this cell, halving or doubling the Gaussian changes the value at 300 K by 11%.", "In this cell, halving or doubling the Gaussian changes the value at 100 K by 31%."]}}, "dielectric_response": {"method": "Perturbation theory in r²SCAN+rVV10 by our DFT code, on a shifted 2×2×2 mesh, with the ions' part from the harmonic modes at Γ. One soft mode can dominate that part in a cell.", "known_error": "These weren't checked against measurements, and defect levels in a quenched cell's gap can inflate them. In 16 cells the electronic constant was a median 7% above that of a method in VASP, and the static one 11%.", "electronic_dielectric_constant": 10.0, "static_dielectric_constant": 13.5, "mean_born_charges_e": {"B": 0.05, "H": -0.22}}, "notes_on_the_results": {"caution": ["Some or all of this glass's cells have partly unmixed, into domains about as wide as a cell. So the values can depend on the cell's size, and needn't be a uniform glass's."]}, "run_times": ["r²SCAN+rVV10 relaxation, perturbation theory with a field and Allen–Feldman sums in our DFT code (116 atoms): 514 s on 16 vCPUs (AMD EPYC)."]}